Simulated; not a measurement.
{"formula": "Nd(NH2SO3)3·2H2O", "space_group": "P-1", "property": "surface energy and band edges", "of": {"face": "(0 1 -1)", "termination": "O (out of HO), with H at 0.96 Å, H (out of HO) at 1.10 Å and HSO at 1.42 Å beneath it as cut"}, "method": {"name": "r²SCAN+rVV10 on a slab, with HSE06 for the band edges that are marked so", "program": "our DFT code", "known_error": "In our tests on ten faces, ionisation energies were on average 0.4 eV off in HSE06 and 0.8 in r²SCAN, and up to 1.1 and 1.7 too low (MgO), and seven faces' affinities 0.3 and 0.4 eV off on average, and up to 0.9 and 1.2; the surface energy is untested."}, "notes": ["The band edges are the crystal's own, and leave out the face's states in the gap.", "Layers, chains or molecules can stay where the learned potential left them, with forces under the limit, so the outer atoms' moves are unsure.", "The cut isn't flat, but goes round some atoms.", "The band edges leave out the 4f levels of Nd, which may really lie in the gap and set the ionisation energy or the affinity.", "The slab is bare and stoichiometric. A learned potential (PET-OMat) chose its cut and starting positions, from which r²SCAN+rVV10 relaxed it, with its middle held. A reconstruction may have been missed.", "The remaining notes are on the crystal's structure and ground state.", "Nd is calculated as trivalent, with its 4f electrons held in the core, so their moment and levels are left out. Its PAW file is pslibrary's, regenerated with an added f projector that was set by agreement with VASP.", "The gap in r²SCAN+rVV10 is usually too narrow, but the 4f levels that are left out, above all Pr's and Tb's, can really lie inside a wide gap, and make the real one narrower still."], "caution": "Some of these results are doubtful; see the notes after them.", "values": {"surface_energy_J_per_m2": 0.39, "ionisation_energy_eV": 8.11, "electron_affinity_eV": 1.92, "ionisation_energy_hse06_eV": 8.97, "electron_affinity_hse06_eV": 1.5, "gap_at_face_eV": 5.74, "filled_surface_states_above_valence_top_eV": 0.45, "tensile_surface_stress_averaged_over_directions_N_per_m": 0.1, "outer_atoms_move_out_from_slab_middle_A": {"O": 0.01}}, "structure": {"cell": {"a": 7.772, "b": 8.958, "c": 9.172, "alpha": 118, "beta": 94.42, "gamma": 92.16}, "sites": [["Nd", "2i", 0.2227, 0.3763, 0.2147], ["N", "2i", 0.2183, 0.9113, 0.2529], ["N", "2i", 0.2344, 0.3275, 0.6945], ["N", "2i", 0.3211, 0.8669, 0.736], ["H", "2i", 0.1232, 0.9742, 0.3239], ["H", "2i", 0.1341, 0.2396, 0.6236], ["H", "2i", 0.193, 0.4462, 0.7517], ["H", "2i", 0.2823, 0.019, 0.1362], ["H", "2i", 0.3054, 0.0197, 0.964], ["H", "2i", 0.3185, 0.8987, 0.3245], ["H", "2i", 0.3309, 0.3226, 0.8777], ["H", "2i", 0.3871, 0.7847, 0.7624], ["H", "2i", 0.3946, 0.9032, 0.6686], ["H", "2i", 0.5098, 0.3454, 0.9878], ["S", "2i", 0.1364, 0.768, 0.6215], ["S", "2i", 0.1379, 0.7236, 0.1049], ["S", "2i", 0.3944, 0.3223, 0.5847], ["O", "2i", 0.0299, 0.2431, 0.9519], ["O", "2i", 0.0356, 0.7433, 0.738], ["O", "2i", 0.0665, 0.8824, 0.5654], ["O", "2i", 0.1177, 0.6075, 0.1757], ["O", "2i", 0.1709, 0.6039, 0.4859], ["O", "2i", 0.2608, 0.6694, 0.9817], ["O", "2i", 0.3119, 0.0906, 0.0849], ["O", "2i", 0.3226, 0.2866, 0.4183], ["O", "2i", 0.3842, 0.3407, 0.9864], ["O", "2i", 0.4975, 0.1881, 0.5778], ["O", "2i", 0.4833, 0.4931, 0.6796]], "relaxed_in": "r²SCAN+rVV10", "starting_structure": "a calculated one from the Materials Project", "slab": {"atoms": 168, "thickness_A": 23.3, "surface_cell": {"a": 7.77, "b": 9.34, "gamma": 83.6}}}, "ground_state": {"method": "r²SCAN+rVV10", "program": "our DFT code", "energy_above_hull_meV_per_atom": 87, "magnetic_order_without_4f_moments": "none"}, "notes_on_the_results": {"notes": ["Relaxing moves O atoms by up to 1.0 Å, so the values are of a face that has rearranged, and may no longer end as it was cut.", "The gap is wider than any in our tests, so the band edges may be off by more than in those.", "The cut breaks 2.8 Nd–O (2.42 Å) bonds per nm², besides 2.8 H···N (1.81 Å) and 2.8 H···O (2.00 Å) hydrogen bonds, for the two new faces together."]}, "run_times": {"this_property": ["The learned potential PET-OMat, first guess at the structure, which DFT may not use (56 atoms): 30 s on 4 vCPUs (Intel Xeon).", "The learned potential PET-OMat, screening and relaxations of candidate slabs, 4 runs: from 3.7 min (at most 128 atoms, 1 face) to 21 min (at most 128 atoms, 9 faces) on 16 vCPUs (AMD EPYC), summing to 52 min.", "Our DFT code, r²SCAN+rVV10 relaxation in a fixed cell, 5 runs (cell with vacuum): from 81 s (112 atoms, 4 k-points, 11 steps) to 2.1 min (168 atoms, 6 k-points, 8 steps) on 16 vCPUs (AMD EPYC), summing to 8.2 min.", "Our DFT code, r²SCAN+rVV10 single point, 10 runs: from 10 s (56 atoms, 30 k-points) to 60 s (112 atoms, 9 k-points, cell with vacuum) on 16 vCPUs, summing to 5.0 min.", "Our DFT code, r²SCAN+rVV10 single point with band energies, 4 runs: from 8 s (56 atoms, 12 k-points, bands at 1 k-point) to 98 s (168 atoms, 9 k-points, bands at 17 k-points, cell with vacuum) on 16 vCPUs (AMD EPYC), summing to 3.5 min.", "Our DFT code, HSE06 single point with band energies (56 atoms, 12 k-points, bands at 2 k-points): 5.4 min on 16 vCPUs (AMD EPYC).", "Our DFT code, HSE06 single point, 2 runs (112 atoms, 4 k-points, cell with vacuum): 19 to 27 min each on 32 vCPUs (AMD EPYC).", "Together these used 44 vCPU-hours.", "These runs were for 3 cuts of its faces together."]}}